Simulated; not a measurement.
{"formula": "Ag2BeSnS4", "space_group": "I-42m", "property": "surface energy and band edges", "of": {"face": "(1 1 0)", "termination": "half a plane of Ag, with S at 0.18 Å beneath it as cut"}, "method": {"name": "r²SCAN on a slab, with HSE06 for the band edges that are marked so", "program": "dft", "known_error": "In our tests on ten faces, ionisation energies were on average 0.4 eV off in HSE06 and 0.8 in r²SCAN, and up to 1.1 and 1.7 too low (MgO), and seven faces' affinities 0.3 and 0.4 eV off on average, and up to 0.9 and 1.2; the surface energy is untested."}, "notes": ["The cut leaves half of one plane on each side, and a face that ends in a whole plane can have very different values.", "The cut breaks 8.8 Ag–S (2.55 Å) and 4.4 Sn–S (2.43 Å) bonds per nm², for the two new faces together.", "The slab is bare and stoichiometric. A learned potential (PET-OMat) chose its cut and starting positions, from which r²SCAN relaxed it, with its middle held. A reconstruction may have been missed.", "The values leave out spin–orbit coupling.", "The remaining notes are on the crystal's structure and ground state.", "r²SCAN puts Cu's and Ag's filled d levels too high, so such a compound's gap is typically 0.6 to 1.1 eV too narrow, and can close."], "caution": "Some of these results are doubtful; see the notes after them.", "structure": {"cell": {"a": 5.25, "c": 12.269}, "sites": [["Ag", "4d", 0, 0.5, 0.25], ["Be", "2a", 0, 0, 0], ["Sn", "2b", 0, 0, 0.5], ["S", "8i", 0.2258, 0.2258, 0.108]], "relaxed_in": "r²SCAN", "starting_structure": "a calculated one, made by putting other elements into a structure from the Materials Project or the Crystallography Open Database and relaxing it with the learned potential PET-OMat", "slab": {"atoms": 40, "thickness_A": 18.6, "surface_cell": {"a": 7.17, "b": 7.17, "gamma": 117.6}}}, "values": {"surface_energy_J_per_m2": 0.44, "ionisation_energy_eV": 5.9, "electron_affinity_eV": 5.11, "ionisation_energy_hse06_eV": 6.36, "electron_affinity_hse06_eV": 4.9, "gap_at_face_eV": 0.79, "tensile_surface_stress_averaged_over_directions_N_per_m": 0.8, "outer_atoms_move_out_from_slab_middle_A": {"Ag": -1.02}}, "ground_state": {"method": "r²SCAN", "program": "dft", "energy_above_hull_meV_per_atom": 36, "magnetic_order": "none"}, "notes_on_the_results": {"notes": ["Relaxing moves S atoms by up to 1.8 Å, so the values are of a face that has rearranged, and may no longer end as it was cut.", "Another cut of this face, which the learned potential puts about as low or lower, wasn't calculated to the end or failed a check."]}, "run_times": {"this_property": ["The learned potential PET-OMat, first guess at the structure, which DFT may not use (8 atoms): 8 s on 4 vCPUs (AMD EPYC).", "The learned potential PET-OMat, screening and relaxations of candidate slabs, 3 runs (at most 128 atoms): from 74 s (1 face) to 6.9 min (12 faces) on 16 vCPUs (AMD EPYC), summing to 11 min.", "r²SCAN single point, 11 runs: from 14 s (32 atoms, 8 k-points, cell with vacuum) to 5.6 min (96 atoms, 36 k-points, cell with vacuum) on 16 vCPUs (AMD EPYC), summing to 13 min.", "r²SCAN single point, 4 runs: from 24 s (8 atoms, 198 k-points) to 44 s (16 atoms, 99 k-points) on 4 vCPUs (AMD EPYC), summing to 2.2 min.", "r²SCAN single point, 5 runs: from 10 s (8 atoms, 160 k-points) to 85 s (24 atoms, 16 k-points, cell with vacuum) on 4 vCPUs, summing to 3.6 min.", "r²SCAN relaxation in a fixed cell, 2 runs (24 atoms, cell with vacuum): 57 s (25 k-points, 5 steps) and 1.8 min (16 k-points, 7 steps) on 4 vCPUs (Intel Xeon).", "r²SCAN relaxation in a fixed cell, 4 runs (cell with vacuum): from 18 s (32 atoms, 25 k-points, 2 steps) to 61 s (48 atoms, 15 k-points, 7 steps) on 16 vCPUs (AMD EPYC), summing to 2.8 min.", "r²SCAN single point with band energies, 3 runs (cell with vacuum): from 45 s (32 atoms, 36 k-points, bands at 28 k-points) to 74 s (48 atoms, 18 k-points, bands at 22 k-points) on 16 vCPUs (AMD EPYC), summing to 2.8 min.", "r²SCAN single point with band energies, 2 runs (8 atoms, bands at 1 k-point): 6 s (75 k-points) and 9 s (147 k-points) on 4 vCPUs (AMD EPYC).", "HSE06 single point with band energies (8 atoms, 75 k-points, bands at 1 k-point): 13 s on 16 vCPUs (AMD EPYC).", "HSE06 single point, 3 runs (cell with vacuum): from 45 s (24 atoms, 9 k-points) to 1.8 min (32 atoms, 8 k-points) on 16 vCPUs (AMD EPYC), summing to 3.5 min.", "Together these used 9.4 vCPU-hours.", "These runs were for 5 cuts of its faces together."]}}